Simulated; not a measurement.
{"formula": "Y2Ir4GaSn3", "space_group": "P-4m2", "property": "Mössbauer parameters", "of": {"nucleus": "119Sn"}, "method": {"name": "r²SCAN", "program": "dft", "known_error": "In our tests its isomer shifts missed 27 measured ones by 0.12 mm/s on average, and its splittings were typically a quarter off, and too large for tin(II)."}, "notes": ["The parameters are for atoms at rest. Velocities are for the γ ray of 23.87 keV. The splitting has the sign of eQVzz, for the excited level's tabulated quadrupole moment Q of −132 mb (Stone, IAEA, INDC(NDS)-0833, 2021). A site's number counts its element's sites in the structure's order.", "The isomer shift is against CaSnO₃ or SnO₂, from the density at the nucleus by a straight line that is fitted to the measured shifts of 27 sites. How well it ranks similar crystals hasn't been tested.", "Spin–orbit coupling is left out, which can move the gradients at and beside Ir and Sn. In our tests it moved some heavy elements' by next to nothing, and Bi's in Bi₂Se₃ by over half."], "values": {"sites": {"Sn1": {"isomer_shift_mm_per_s": 1.47, "quadrupole_splitting_mm_per_s": 0.36, "Vzz_1e21_V_per_m2": -4.4, "asymmetry": 0, "Vzz_axis": "along c"}, "Sn2": {"isomer_shift_mm_per_s": 1.41, "quadrupole_splitting_mm_per_s": 0.69, "Vzz_1e21_V_per_m2": -8.38, "asymmetry": 0.01, "Vzz_axis": "along c (towards a neighbouring Ir)"}}, "mean_isomer_shift_mm_per_s": 1.43}, "structure": {"cell": {"a": 4.307, "c": 10.923}, "sites": [["Y", "2g", 0, 0.5, 0.2514], ["Ir", "1a", 0, 0, 0], ["Ir", "1b", 0.5, 0.5, 0], ["Ir", "2g", 0, 0.5, 0.6316], ["Ga", "1c", 0.5, 0.5, 0.5], ["Sn", "1d", 0, 0, 0.5], ["Sn", "2g", 0, 0.5, 0.8655]], "relaxed_in": "r²SCAN", "starting_structure": "a guess, made by putting other elements into a known structure and scaling its cell"}, "ground_state": {"method": "r²SCAN", "program": "dft", "energy_above_hull_meV_per_atom": 104, "magnetic_order": "none"}, "notes_on_the_results": {"notes": ["By Löwdin's projections, Sn1's valence shell holds 1.25 s and 2.72 p electrons, of which the p orbital along the axis of Vzz holds 0.99 electrons, and the two across it 0.87 each on average; Sn2's valence shell holds 1.34 s and 2.95 p electrons, of which the p orbital along the axis of Vzz holds 0.99 electrons, and the two across it 0.98 each on average. These counts move charge from anions to cations, so they compare only between sites with like neighbours, and to about 0.03 electron. In our tests an imbalance of under 0.2 electron followed the gradient poorly. In a few test crystals an s electron was worth about +3.6 mm/s of shift, and a p electron −0.4."]}, "run_times": {"this_property": ["r²SCAN single point with electric field gradients, 2 runs (10 atoms): 16 s (968 k-points) and 24 s (1,960 k-points) on 16 vCPUs (AMD EPYC).", "r²SCAN single point (10 atoms, 432 k-points): 52 s on 4 vCPUs (AMD EPYC).", "Together these used 14 vCPU-minutes."]}}